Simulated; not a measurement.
{"series": "Short-range repulsion between Ta and another atom", "what_changes": "the other atom's element", "about": "These values are gathered from the members' own records, and the series may have further members that aren't given here. A pair of members is compared in the methods that have both. The methods disagree on it if two put it in opposite orders, each by more than any stated margin, and it's otherwise too close to tell if one is within that margin. Signs are counted likewise. A percentage is null where the mean size is within the margin. Agreement between methods doesn't show that they're right.", "quantities": [{"quantity": "the closest approach at 10 eV, in Å", "methods_and_checks": [{"for": ["H", "He", "Li", "Be", "B", "C", "N", "O", "F", "Ne", "Na", "Mg", "Al", "Si", "P", "S", "Cl", "Ar", "K", "Ca", "Sc", "Ti", "V", "Cr", "Mn", "Fe", "Co", "Ni", "Cu", "Zn", "Ga", "Ge", "As", "Se", "Br", "Kr", "Rb", "Sr", "Y", "Zr", "Nb", "Mo", "Rh", "Pd", "Ag", "Cd", "In", "Sn", "Sb", "Te", "I", "Xe", "Cs", "Ba", "La", "Lu", "Hf", "Ta", "W", "Re", "Os", "Ir", "Pt", "Au", "Hg", "Tl", "Pb", "Bi"], "about": "All-electron calculations in PySCF, spin-unrestricted, with scalar relativity (spin-free X2C), Gaussian nuclei, density fitting and no spin–orbit coupling. The basis is Dyall's uncontracted all-electron triple-zeta one, to which we added even-tempered diffuse functions, and d and f functions in its gaps. It has no counterpoise correction. Of the functionals, r²SCAN is the main one, and only ωB97M-V has a term for dispersion. At each distance r²SCAN searched the spins and the numbers of filled σ, π, δ and φ orbitals, in the like double-zeta basis, with real orbitals and the symmetry C2v. It moved one electron at a time, tried the neighbouring distances' configurations and orbitals, and tried opposite spins on the two atoms. The other methods ranked up to twelve of its configurations within 2 eV of its lowest, in that basis. Its own lowest few and each of theirs were then run in the triple-zeta basis, where each method gives its lowest. They all start from r²SCAN's orbitals, so they can miss a state that it puts higher or lacks, as where Hartree–Fock would part the two spins further, or slide into another of the same symmetry. No solution's stability was tested, so one may be a saddle point, and too high. For each free atom, up to eight within 2 eV were run in every method. A d-block atom was also run from every high-spin filling of its s and d orbitals, and of their hybrids. Under about 100 eV, Hartree–Fock then made a like search of its own for the pair, and gives the lower of its two results. MP2 and CCSD(T) weren't run on that search's states. The turning point of a head-on collision with that energy in the centre-of-mass frame, by interpolating each method's energies. MP2 and CCSD(T) freeze the inner shells of heavy pairs. Hartree–Fock has no correlation, so it's also tallied apart. Pairs of noble gases missed our check against 26 curves of 14 pairs, which were fitted to the scattering of fast beams between 1954 and 1974, and mostly come from one review (Leonas, Sov. Phys. Usp. 15, 266 (1973)). At the middles of those curves, from 0.4 to 78 eV, r²SCAN's closest approach is off by a mean 5.4% (the mark was 5%, the signed mean is +3.7% and the worst 13%), CCSD(T)'s by 5.4% and the ZBL formula's by 9.7%. In its changes between pairs, of a mean 0.61 Å, r²SCAN is off by 21% (the mark was a third), with the right sign in 219 of the 222 over 0.1 Å. Other pairs are unchecked."}, {"for": ["Tc"], "about": "All-electron calculations in PySCF, spin-unrestricted, with scalar relativity (spin-free X2C), Gaussian nuclei, density fitting and no spin–orbit coupling. The basis is Dyall's uncontracted all-electron triple-zeta one, to which we added even-tempered diffuse functions, and d and f functions in its gaps. It has no counterpoise correction. Of the functionals, r²SCAN is the main one, and only ωB97M-V has a term for dispersion. At each distance r²SCAN searched the spins and the numbers of filled σ, π, δ and φ orbitals, in the like double-zeta basis, with real orbitals and the symmetry C2v. It moved one electron at a time, tried the neighbouring distances' configurations and orbitals, and tried opposite spins on the two atoms. The other methods ranked up to twelve of its configurations within 2 eV of its lowest, in that basis. Its own lowest few and each of theirs were then run in the triple-zeta basis, where each method gives its lowest. They all start from r²SCAN's orbitals, so they can miss a state that it puts higher or lacks, as where Hartree–Fock would part the two spins further, or slide into another of the same symmetry. No solution's stability was tested, so one may be a saddle point, and too high. For each free atom, up to eight within 2 eV were run in every method. A d-block atom was also run from every high-spin filling of its s and d orbitals, and of their hybrids. Under about 100 eV, Hartree–Fock then made a like search of its own for the pair, and gives the lower of its two results. MP2 and CCSD(T) weren't run on that search's states. Since r²SCAN doesn't keep Tc's d⁵s², every method, with MP2 and CCSD(T), was also run under about 15 eV from the free atoms' Hartree–Fock orbitals, with Tc in that state and any spins opposed, and gives its lowest result. The turning point of a head-on collision with that energy in the centre-of-mass frame, by interpolating each method's energies. MP2 and CCSD(T) freeze the inner shells of heavy pairs. Hartree–Fock has no correlation, so it's also tallied apart. Pairs of noble gases missed our check against 26 curves of 14 pairs, which were fitted to the scattering of fast beams between 1954 and 1974, and mostly come from one review (Leonas, Sov. Phys. Usp. 15, 266 (1973)). At the middles of those curves, from 0.4 to 78 eV, r²SCAN's closest approach is off by a mean 5.4% (the mark was 5%, the signed mean is +3.7% and the worst 13%), CCSD(T)'s by 5.4% and the ZBL formula's by 9.7%. In its changes between pairs, of a mean 0.61 Å, r²SCAN is off by 21% (the mark was a third), with the right sign in 219 of the 222 over 0.1 Å. Other pairs are unchecked."}], "members": [{"member": "H", "r²SCAN": 0.969, "LDA": 0.956, "PBE0": 0.968, "ωB97M-V": 0.968, "Hartree–Fock": 0.999, "MP2": 0.962, "CCSD(T)": 0.964}, {"member": "He", "r²SCAN": 1.161, "LDA": 1.143, "PBE0": 1.162, "ωB97M-V": 1.168, "Hartree–Fock": 1.186, "MP2": 1.161, "CCSD(T)": 1.166}, {"member": "Li", "r²SCAN": 1.253, "LDA": 1.212, "PBE0": 1.248, "ωB97M-V": 1.248, "Hartree–Fock": 1.317, "MP2": 1.241, "CCSD(T)": 1.246}, {"member": "Be", "r²SCAN": 1.289, "LDA": 1.258, "PBE0": 1.295, "ωB97M-V": 1.304, "Hartree–Fock": 1.363, "MP2": 1.295, "CCSD(T)": 1.312}, {"member": "B", "r²SCAN": 1.243, "LDA": 1.221, "PBE0": 1.246, "ωB97M-V": 1.25, "Hartree–Fock": 1.296, "MP2": 1.242, "CCSD(T)": 1.256}, {"member": "C", "r²SCAN": 1.195, "LDA": 1.173, "PBE0": 1.194, "ωB97M-V": 1.196, "Hartree–Fock": 1.236, "MP2": 1.187, "CCSD(T)": 1.198}, {"member": "N", "r²SCAN": 1.184, "LDA": 1.165, "PBE0": 1.184, "ωB97M-V": 1.187, "Hartree–Fock": 1.228, "MP2": 1.179, "CCSD(T)": 1.188}, {"member": "O", "r²SCAN": 1.185, "LDA": 1.167, "PBE0": 1.187, "ωB97M-V": 1.19, "Hartree–Fock": 1.224, "MP2": 1.179, "CCSD(T)": 1.188}, {"member": "F", "r²SCAN": 1.246, "LDA": 1.226, "PBE0": 1.248, "ωB97M-V": 1.251, "Hartree–Fock": 1.282, "MP2": 1.242, "CCSD(T)": 1.25}, {"member": "Ne", "r²SCAN": 1.464, "LDA": 1.439, "PBE0": 1.466, "ωB97M-V": 1.47, "Hartree–Fock": 1.493, "MP2": 1.466, "CCSD(T)": 1.47}, {"member": "Na", "r²SCAN": 1.548, "LDA": 1.524, "PBE0": 1.553, "ωB97M-V": 1.561, "Hartree–Fock": 1.591, "MP2": 1.557, "CCSD(T)": 1.558}, {"member": "Mg", "r²SCAN": 1.618, "LDA": 1.593, "PBE0": 1.63, "ωB97M-V": 1.646, "Hartree–Fock": 1.662, "MP2": 1.637, "CCSD(T)": 1.642}, {"member": "Al", "r²SCAN": 1.562, "LDA": 1.538, "PBE0": 1.571, "ωB97M-V": 1.579, "Hartree–Fock": 1.635, "MP2": 1.568, "CCSD(T)": 1.575}, {"member": "Si", "r²SCAN": 1.516, "LDA": 1.496, "PBE0": 1.523, "ωB97M-V": 1.528, "Hartree–Fock": 1.578, "MP2": 1.522, "CCSD(T)": 1.533}, {"member": "P", "r²SCAN": 1.503, "LDA": 1.476, "PBE0": 1.505, "ωB97M-V": 1.507, "Hartree–Fock": 1.57, "MP2": 1.499, "CCSD(T)": 1.511}, {"member": "S", "r²SCAN": 1.48, "LDA": 1.456, "PBE0": 1.483, "ωB97M-V": 1.487, "Hartree–Fock": 1.539, "MP2": 1.473, "CCSD(T)": 1.487}, {"member": "Cl", "r²SCAN": 1.514, "LDA": 1.489, "PBE0": 1.518, "ωB97M-V": 1.525, "Hartree–Fock": 1.573, "MP2": 1.509, "CCSD(T)": 1.524}, {"member": "Ar", "r²SCAN": 1.667, "LDA": 1.631, "PBE0": 1.669, "ωB97M-V": 1.682, "Hartree–Fock": 1.728, "MP2": 1.666, "CCSD(T)": 1.682}, {"member": "K", "r²SCAN": 1.656, "LDA": 1.62, "PBE0": 1.662, "ωB97M-V": 1.677, "Hartree–Fock": 1.748, "MP2": 1.661, "CCSD(T)": 1.68}, {"member": "Ca", "r²SCAN": 1.605, "LDA": 1.568, "PBE0": 1.616, "ωB97M-V": 1.637, "Hartree–Fock": 1.712, "MP2": 1.612, "CCSD(T)": 1.642}, {"member": "Sc", "r²SCAN": 1.504, "LDA": 1.469, "PBE0": 1.513, "ωB97M-V": 1.529, "Hartree–Fock": 1.63, "MP2": 1.489, "CCSD(T)": 1.527}, {"member": "Ti", "r²SCAN": 1.452, "LDA": 1.412, "PBE0": 1.457, "ωB97M-V": 1.472, "Hartree–Fock": 1.584, "MP2": 1.415, "CCSD(T)": 1.462}, {"member": "V", "r²SCAN": 1.417, "LDA": 1.377, "PBE0": 1.425, "ωB97M-V": 1.434, "Hartree–Fock": 1.578, "MP2": 1.351, "CCSD(T)": 1.419}, {"member": "Cr", "r²SCAN": 1.406, "LDA": 1.364, "PBE0": 1.418, "ωB97M-V": 1.425, "Hartree–Fock": 1.587, "MP2": 1.328, "CCSD(T)": 1.401}, {"member": "Mn", "r²SCAN": 1.391, "LDA": 1.349, "PBE0": 1.408, "ωB97M-V": 1.421, "Hartree–Fock": 1.607, "MP2": 1.315, "CCSD(T)": 1.401}, {"member": "Fe", "r²SCAN": 1.388, "LDA": 1.35, "PBE0": 1.405, "ωB97M-V": 1.415, "Hartree–Fock": 1.602, "MP2": 1.324, "CCSD(T)": 1.397}, {"member": "Co", "r²SCAN": 1.409, "LDA": 1.374, "PBE0": 1.426, "ωB97M-V": 1.437, "Hartree–Fock": 1.618, "MP2": 1.358, "CCSD(T)": 1.42}, {"member": "Ni", "r²SCAN": 1.449, "LDA": 1.418, "PBE0": 1.461, "ωB97M-V": 1.472, "Hartree–Fock": 1.629, "MP2": 1.414, "CCSD(T)": 1.456}, {"member": "Cu", "r²SCAN": 1.526, "LDA": 1.506, "PBE0": 1.544, "ωB97M-V": 1.553, "Hartree–Fock": 1.622, "MP2": 1.524, "CCSD(T)": 1.542}, {"member": "Zn", "r²SCAN": 1.63, "LDA": 1.611, "PBE0": 1.646, "ωB97M-V": 1.665, "Hartree–Fock": 1.701, "MP2": 1.64, "CCSD(T)": 1.659}, {"member": "Ga", "r²SCAN": 1.618, "LDA": 1.592, "PBE0": 1.631, "ωB97M-V": 1.639, "Hartree–Fock": 1.693, "MP2": 1.616, "CCSD(T)": 1.63}, {"member": "Ge", "r²SCAN": 1.598, "LDA": 1.577, "PBE0": 1.607, "ωB97M-V": 1.617, "Hartree–Fock": 1.665, "MP2": 1.595, "CCSD(T)": 1.61}, {"member": "As", "r²SCAN": 1.6, "LDA": 1.572, "PBE0": 1.604, "ωB97M-V": 1.61, "Hartree–Fock": 1.673, "MP2": 1.592, "CCSD(T)": 1.607}, {"member": "Se", "r²SCAN": 1.59, "LDA": 1.565, "PBE0": 1.594, "ωB97M-V": 1.6, "Hartree–Fock": 1.652, "MP2": 1.58, "CCSD(T)": 1.596}, {"member": "Br", "r²SCAN": 1.631, "LDA": 1.604, "PBE0": 1.635, "ωB97M-V": 1.642, "Hartree–Fock": 1.69, "MP2": 1.629, "CCSD(T)": 1.643}, {"member": "Kr", "r²SCAN": 1.777, "LDA": 1.742, "PBE0": 1.778, "ωB97M-V": 1.79, "Hartree–Fock": 1.833, "MP2": 1.776, "CCSD(T)": 1.792}, {"member": "Rb", "r²SCAN": 1.764, "LDA": 1.729, "PBE0": 1.767, "ωB97M-V": 1.782, "Hartree–Fock": 1.847, "MP2": 1.763, "CCSD(T)": 1.783}, {"member": "Sr", "r²SCAN": 1.727, "LDA": 1.693, "PBE0": 1.734, "ωB97M-V": 1.754, "Hartree–Fock": 1.814, "MP2": 1.726, "CCSD(T)": 1.755}, {"member": "Y", "r²SCAN": 1.632, "LDA": 1.6, "PBE0": 1.635, "ωB97M-V": 1.651, "Hartree–Fock": 1.728, "MP2": 1.614, "CCSD(T)": 1.648}, {"member": "Zr", "r²SCAN": 1.574, "LDA": 1.537, "PBE0": 1.572, "ωB97M-V": 1.586, "Hartree–Fock": 1.659, "MP2": 1.539, "CCSD(T)": 1.58}, {"member": "Nb", "r²SCAN": 1.532, "LDA": 1.496, "PBE0": 1.532, "ωB97M-V": 1.539, "Hartree–Fock": 1.633, "MP2": 1.484, "CCSD(T)": 1.527}, {"member": "Mo", "r²SCAN": 1.512, "LDA": 1.476, "PBE0": 1.513, "ωB97M-V": 1.519, "Hartree–Fock": 1.633, "MP2": 1.471, "CCSD(T)": 1.508}, {"member": "Tc", "r²SCAN": 1.484, "LDA": 1.453, "PBE0": 1.486, "ωB97M-V": 1.496, "Hartree–Fock": 1.595, "MP2": 1.453, "CCSD(T)": 1.486}, {"member": "Rh", "r²SCAN": 1.52, "LDA": 1.491, "PBE0": 1.525, "ωB97M-V": 1.531, "Hartree–Fock": 1.604, "MP2": 1.492, "CCSD(T)": 1.52}, {"member": "Pd", "r²SCAN": 1.58, "LDA": 1.557, "PBE0": 1.59, "ωB97M-V": 1.605, "Hartree–Fock": 1.648, "MP2": 1.567, "CCSD(T)": 1.587}, {"member": "Ag", "r²SCAN": 1.689, "LDA": 1.659, "PBE0": 1.7, "ωB97M-V": 1.713, "Hartree–Fock": 1.771, "MP2": 1.679, "CCSD(T)": 1.705}, {"member": "Cd", "r²SCAN": 1.781, "LDA": 1.756, "PBE0": 1.791, "ωB97M-V": 1.81, "Hartree–Fock": 1.847, "MP2": 1.784, "CCSD(T)": 1.806}, {"member": "In", "r²SCAN": 1.781, "LDA": 1.75, "PBE0": 1.792, "ωB97M-V": 1.802, "Hartree–Fock": 1.844, "MP2": 1.772, "CCSD(T)": 1.791}, {"member": "Sn", "r²SCAN": 1.762, "LDA": 1.732, "PBE0": 1.77, "ωB97M-V": 1.78, "Hartree–Fock": 1.838, "MP2": 1.756, "CCSD(T)": 1.772}, {"member": "Sb", "r²SCAN": 1.763, "LDA": 1.731, "PBE0": 1.767, "ωB97M-V": 1.776, "Hartree–Fock": 1.844, "MP2": 1.754, "CCSD(T)": 1.769}, {"member": "Te", "r²SCAN": 1.753, "LDA": 1.723, "PBE0": 1.756, "ωB97M-V": 1.765, "Hartree–Fock": 1.818, "MP2": 1.74, "CCSD(T)": 1.759}, {"member": "I", "r²SCAN": 1.788, "LDA": 1.756, "PBE0": 1.79, "ωB97M-V": 1.799, "Hartree–Fock": 1.848, "MP2": 1.775, "CCSD(T)": 1.794}, {"member": "Xe", "r²SCAN": 1.9, "LDA": 1.865, "PBE0": 1.903, "ωB97M-V": 1.916, "Hartree–Fock": 1.961, "MP2": 1.891, "CCSD(T)": 1.913}, {"member": "Cs", "r²SCAN": 1.861, "LDA": 1.828, "PBE0": 1.864, "ωB97M-V": 1.879, "Hartree–Fock": 1.944, "MP2": 1.866, "CCSD(T)": 1.883}, {"member": "Ba", "r²SCAN": 1.796, "LDA": 1.766, "PBE0": 1.804, "ωB97M-V": 1.821, "Hartree–Fock": 1.889, "MP2": 1.799, "CCSD(T)": 1.826}, {"member": "La", "r²SCAN": 1.693, "LDA": 1.66, "PBE0": 1.698, "ωB97M-V": 1.708, "Hartree–Fock": 1.807, "MP2": 1.688, "CCSD(T)": 1.72}, {"member": "Lu", "r²SCAN": 1.639, "LDA": 1.608, "PBE0": 1.652, "ωB97M-V": 1.668, "Hartree–Fock": 1.749}, {"member": "Hf", "r²SCAN": 1.605, "LDA": 1.573, "PBE0": 1.612, "ωB97M-V": 1.627, "Hartree–Fock": 1.696}, {"member": "Ta", "r²SCAN": 1.569, "LDA": 1.537, "PBE0": 1.575, "ωB97M-V": 1.593, "Hartree–Fock": 1.666}, {"member": "W", "r²SCAN": 1.552, "LDA": 1.516, "PBE0": 1.555, "ωB97M-V": 1.564, "Hartree–Fock": 1.669}, {"member": "Re", "r²SCAN": 1.537, "LDA": 1.507, "PBE0": 1.543, "ωB97M-V": 1.558, "Hartree–Fock": 1.651}, {"member": "Os", "r²SCAN": 1.534, "LDA": 1.506, "PBE0": 1.539, "ωB97M-V": 1.55, "Hartree–Fock": 1.631}, {"member": "Ir", "r²SCAN": 1.557, "LDA": 1.528, "PBE0": 1.562, "ωB97M-V": 1.572, "Hartree–Fock": 1.638}, {"member": "Pt", "r²SCAN": 1.601, "LDA": 1.576, "PBE0": 1.609, "ωB97M-V": 1.619, "Hartree–Fock": 1.674}, {"member": "Au", "r²SCAN": 1.696, "LDA": 1.669, "PBE0": 1.707, "ωB97M-V": 1.717, "Hartree–Fock": 1.775}, {"member": "Hg", "r²SCAN": 1.813, "LDA": 1.789, "PBE0": 1.823, "ωB97M-V": 1.842, "Hartree–Fock": 1.879, "MP2": 1.814, "CCSD(T)": 1.84}, {"member": "Tl", "r²SCAN": 1.83, "LDA": 1.796, "PBE0": 1.838, "ωB97M-V": 1.847, "Hartree–Fock": 1.885, "MP2": 1.814, "CCSD(T)": 1.837}, {"member": "Pb", "r²SCAN": 1.817, "LDA": 1.781, "PBE0": 1.822, "ωB97M-V": 1.831, "Hartree–Fock": 1.898, "MP2": 1.805, "CCSD(T)": 1.822}, {"member": "Bi", "r²SCAN": 1.825, "LDA": 1.788, "PBE0": 1.826, "ωB97M-V": 1.835, "Hartree–Fock": 1.905, "MP2": 1.814, "CCSD(T)": 1.83}], "agreement": {"margin": 0.005, "all methods but Hartree–Fock": {"on_each_member's_sign": {"agree": 69, "disagree": 0}, "on_each_pair's_order": {"agree": 2247, "disagree": 28, "too_close_to_tell": 71}}, "all methods": {"on_each_member's_sign": {"agree": 69, "disagree": 0}, "on_each_pair's_order": {"agree": 2122, "disagree": 130, "too_close_to_tell": 94}}, "LDA against r²SCAN": {"on_each_member's_sign": {"agree": 69, "disagree": 0}, "on_each_pair's_order": {"agree": 2286, "disagree": 4, "too_close_to_tell": 56}, "mean_difference": -0.0297, "mean_absolute_difference_as_percent_of_the_mean_size": 1.9, "mean_absolute_difference_in_changes_between_members_as_percent_of_their_mean_size": 3.5}, "PBE0 against r²SCAN": {"on_each_member's_sign": {"agree": 69, "disagree": 0}, "on_each_pair's_order": {"agree": 2285, "disagree": 1, "too_close_to_tell": 60}, "mean_difference": 0.0061, "mean_absolute_difference_as_percent_of_the_mean_size": 0.4, "mean_absolute_difference_in_changes_between_members_as_percent_of_their_mean_size": 2.6}, "ωB97M-V against r²SCAN": {"on_each_member's_sign": {"agree": 69, "disagree": 0}, "on_each_pair's_order": {"agree": 2277, "disagree": 4, "too_close_to_tell": 65}, "mean_difference": 0.0163, "mean_absolute_difference_as_percent_of_the_mean_size": 1.1, "mean_absolute_difference_in_changes_between_members_as_percent_of_their_mean_size": 4.6}, "MP2 against r²SCAN": {"on_each_member's_sign": {"agree": 60, "disagree": 0}, "on_each_pair's_order": {"agree": 1710, "disagree": 16, "too_close_to_tell": 44}, "mean_difference": -0.0126, "mean_absolute_difference_as_percent_of_the_mean_size": 1.0, "mean_absolute_difference_in_changes_between_members_as_percent_of_their_mean_size": 9.2}, "CCSD(T) against r²SCAN": {"on_each_member's_sign": {"agree": 60, "disagree": 0}, "on_each_pair's_order": {"agree": 1716, "disagree": 8, "too_close_to_tell": 46}, "mean_difference": 0.0112, "mean_absolute_difference_as_percent_of_the_mean_size": 0.8, "mean_absolute_difference_in_changes_between_members_as_percent_of_their_mean_size": 4.7}, "Hartree–Fock against r²SCAN": {"on_each_member's_sign": {"agree": 69, "disagree": 0}, "on_each_pair's_order": {"agree": 2160, "disagree": 94, "too_close_to_tell": 92}, "mean_difference": 0.0855, "mean_absolute_difference_as_percent_of_the_mean_size": 5.5, "mean_absolute_difference_in_changes_between_members_as_percent_of_their_mean_size": 19.9}}}, {"quantity": "the closest approach at 100 eV, in Å", "methods_and_checks": [{"for": ["H", "He", "Li", "Be", "B", "C", "N", "O", "F", "Ne", "Na", "Mg", "Al", "Si", "P", "S", "Cl", "Ar", "K", "Ca", "Sc", "Ti", "V", "Cr", "Mn", "Fe", "Co", "Ni", "Cu", "Zn", "Ga", "Ge", "As", "Se", "Br", "Kr", "Rb", "Sr", "Y", "Zr", "Nb", "Mo", "Rh", "Pd", "Ag", "Cd", "In", "Sn", "Sb", "Te", "I", "Xe", "Cs", "Ba", "La", "Lu", "Hf", "Ta", "W", "Re", "Os", "Ir", "Pt", "Au", "Hg", "Tl", "Pb", "Bi"], "about": "All-electron calculations in PySCF, spin-unrestricted, with scalar relativity (spin-free X2C), Gaussian nuclei, density fitting and no spin–orbit coupling. The basis is Dyall's uncontracted all-electron triple-zeta one, to which we added even-tempered diffuse functions, and d and f functions in its gaps. It has no counterpoise correction. Of the functionals, r²SCAN is the main one, and only ωB97M-V has a term for dispersion. At each distance r²SCAN searched the spins and the numbers of filled σ, π, δ and φ orbitals, in the like double-zeta basis, with real orbitals and the symmetry C2v. It moved one electron at a time, tried the neighbouring distances' configurations and orbitals, and tried opposite spins on the two atoms. The other methods ranked up to twelve of its configurations within 2 eV of its lowest, in that basis. Its own lowest few and each of theirs were then run in the triple-zeta basis, where each method gives its lowest. They all start from r²SCAN's orbitals, so they can miss a state that it puts higher or lacks, as where Hartree–Fock would part the two spins further, or slide into another of the same symmetry. No solution's stability was tested, so one may be a saddle point, and too high. For each free atom, up to eight within 2 eV were run in every method. A d-block atom was also run from every high-spin filling of its s and d orbitals, and of their hybrids. Under about 100 eV, Hartree–Fock then made a like search of its own for the pair, and gives the lower of its two results. MP2 and CCSD(T) weren't run on that search's states. The turning point of a head-on collision with that energy in the centre-of-mass frame, by interpolating each method's energies. MP2 and CCSD(T) freeze the inner shells of heavy pairs. Hartree–Fock has no correlation, so it's also tallied apart. Pairs of noble gases missed our check against 26 curves of 14 pairs, which were fitted to the scattering of fast beams between 1954 and 1974, and mostly come from one review (Leonas, Sov. Phys. Usp. 15, 266 (1973)). At the middles of those curves, from 0.4 to 78 eV, r²SCAN's closest approach is off by a mean 5.4% (the mark was 5%, the signed mean is +3.7% and the worst 13%), CCSD(T)'s by 5.4% and the ZBL formula's by 9.7%. In its changes between pairs, of a mean 0.61 Å, r²SCAN is off by 21% (the mark was a third), with the right sign in 219 of the 222 over 0.1 Å. Other pairs are unchecked."}, {"for": ["Tc"], "about": "All-electron calculations in PySCF, spin-unrestricted, with scalar relativity (spin-free X2C), Gaussian nuclei, density fitting and no spin–orbit coupling. The basis is Dyall's uncontracted all-electron triple-zeta one, to which we added even-tempered diffuse functions, and d and f functions in its gaps. It has no counterpoise correction. Of the functionals, r²SCAN is the main one, and only ωB97M-V has a term for dispersion. At each distance r²SCAN searched the spins and the numbers of filled σ, π, δ and φ orbitals, in the like double-zeta basis, with real orbitals and the symmetry C2v. It moved one electron at a time, tried the neighbouring distances' configurations and orbitals, and tried opposite spins on the two atoms. The other methods ranked up to twelve of its configurations within 2 eV of its lowest, in that basis. Its own lowest few and each of theirs were then run in the triple-zeta basis, where each method gives its lowest. They all start from r²SCAN's orbitals, so they can miss a state that it puts higher or lacks, as where Hartree–Fock would part the two spins further, or slide into another of the same symmetry. No solution's stability was tested, so one may be a saddle point, and too high. For each free atom, up to eight within 2 eV were run in every method. A d-block atom was also run from every high-spin filling of its s and d orbitals, and of their hybrids. Under about 100 eV, Hartree–Fock then made a like search of its own for the pair, and gives the lower of its two results. MP2 and CCSD(T) weren't run on that search's states. Since r²SCAN doesn't keep Tc's d⁵s², every method, with MP2 and CCSD(T), was also run under about 15 eV from the free atoms' Hartree–Fock orbitals, with Tc in that state and any spins opposed, and gives its lowest result. The turning point of a head-on collision with that energy in the centre-of-mass frame, by interpolating each method's energies. MP2 and CCSD(T) freeze the inner shells of heavy pairs. Hartree–Fock has no correlation, so it's also tallied apart. Pairs of noble gases missed our check against 26 curves of 14 pairs, which were fitted to the scattering of fast beams between 1954 and 1974, and mostly come from one review (Leonas, Sov. Phys. Usp. 15, 266 (1973)). At the middles of those curves, from 0.4 to 78 eV, r²SCAN's closest approach is off by a mean 5.4% (the mark was 5%, the signed mean is +3.7% and the worst 13%), CCSD(T)'s by 5.4% and the ZBL formula's by 9.7%. In its changes between pairs, of a mean 0.61 Å, r²SCAN is off by 21% (the mark was a third), with the right sign in 219 of the 222 over 0.1 Å. Other pairs are unchecked."}], "members": [{"member": "H", "r²SCAN": 0.542, "LDA": 0.541, "PBE0": 0.542, "ωB97M-V": 0.542, "Hartree–Fock": 0.544, "MP2": 0.541, "CCSD(T)": 0.541}, {"member": "He", "r²SCAN": 0.664, "LDA": 0.662, "PBE0": 0.665, "ωB97M-V": 0.665, "Hartree–Fock": 0.668, "MP2": 0.662, "CCSD(T)": 0.664}, {"member": "Li", "r²SCAN": 0.74, "LDA": 0.735, "PBE0": 0.741, "ωB97M-V": 0.741, "Hartree–Fock": 0.748, "MP2": 0.738, "CCSD(T)": 0.74}, {"member": "Be", "r²SCAN": 0.79, "LDA": 0.786, "PBE0": 0.791, "ωB97M-V": 0.792, "Hartree–Fock": 0.798, "MP2": 0.789, "CCSD(T)": 0.792}, {"member": "B", "r²SCAN": 0.817, "LDA": 0.812, "PBE0": 0.817, "ωB97M-V": 0.818, "Hartree–Fock": 0.823, "MP2": 0.816, "CCSD(T)": 0.819}, {"member": "C", "r²SCAN": 0.833, "LDA": 0.829, "PBE0": 0.834, "ωB97M-V": 0.835, "Hartree–Fock": 0.84, "MP2": 0.832, "CCSD(T)": 0.835}, {"member": "N", "r²SCAN": 0.848, "LDA": 0.844, "PBE0": 0.848, "ωB97M-V": 0.849, "Hartree–Fock": 0.854, "MP2": 0.846, "CCSD(T)": 0.849}, {"member": "O", "r²SCAN": 0.861, "LDA": 0.856, "PBE0": 0.861, "ωB97M-V": 0.862, "Hartree–Fock": 0.866, "MP2": 0.858, "CCSD(T)": 0.861}, {"member": "F", "r²SCAN": 0.888, "LDA": 0.883, "PBE0": 0.888, "ωB97M-V": 0.889, "Hartree–Fock": 0.893, "MP2": 0.885, "CCSD(T)": 0.887}, {"member": "Ne", "r²SCAN": 0.939, "LDA": 0.934, "PBE0": 0.939, "ωB97M-V": 0.94, "Hartree–Fock": 0.944, "MP2": 0.937, "CCSD(T)": 0.939}, {"member": "Na", "r²SCAN": 0.981, "LDA": 0.974, "PBE0": 0.981, "ωB97M-V": 0.982, "Hartree–Fock": 0.991, "MP2": 0.978, "CCSD(T)": 0.98}, {"member": "Mg", "r²SCAN": 1.017, "LDA": 1.011, "PBE0": 1.018, "ωB97M-V": 1.02, "Hartree–Fock": 1.025, "MP2": 1.016, "CCSD(T)": 1.019}, {"member": "Al", "r²SCAN": 1.031, "LDA": 1.025, "PBE0": 1.031, "ωB97M-V": 1.033, "Hartree–Fock": 1.041, "MP2": 1.03, "CCSD(T)": 1.032}, {"member": "Si", "r²SCAN": 1.034, "LDA": 1.028, "PBE0": 1.035, "ωB97M-V": 1.037, "Hartree–Fock": 1.045, "MP2": 1.035, "CCSD(T)": 1.038}, {"member": "P", "r²SCAN": 1.04, "LDA": 1.033, "PBE0": 1.041, "ωB97M-V": 1.042, "Hartree–Fock": 1.052, "MP2": 1.04, "CCSD(T)": 1.043}, {"member": "S", "r²SCAN": 1.046, "LDA": 1.039, "PBE0": 1.047, "ωB97M-V": 1.048, "Hartree–Fock": 1.058, "MP2": 1.044, "CCSD(T)": 1.048}, {"member": "Cl", "r²SCAN": 1.059, "LDA": 1.052, "PBE0": 1.06, "ωB97M-V": 1.063, "Hartree–Fock": 1.073, "MP2": 1.056, "CCSD(T)": 1.061}, {"member": "Ar", "r²SCAN": 1.083, "LDA": 1.075, "PBE0": 1.084, "ωB97M-V": 1.087, "Hartree–Fock": 1.099, "MP2": 1.08, "CCSD(T)": 1.085}, {"member": "K", "r²SCAN": 1.085, "LDA": 1.077, "PBE0": 1.087, "ωB97M-V": 1.089, "Hartree–Fock": 1.103, "MP2": 1.081, "CCSD(T)": 1.088}, {"member": "Ca", "r²SCAN": 1.076, "LDA": 1.069, "PBE0": 1.078, "ωB97M-V": 1.081, "Hartree–Fock": 1.096, "MP2": 1.074, "CCSD(T)": 1.081}, {"member": "Sc", "r²SCAN": 1.06, "LDA": 1.053, "PBE0": 1.062, "ωB97M-V": 1.065, "Hartree–Fock": 1.08, "MP2": 1.056, "CCSD(T)": 1.064}, {"member": "Ti", "r²SCAN": 1.048, "LDA": 1.04, "PBE0": 1.049, "ωB97M-V": 1.051, "Hartree–Fock": 1.067}, {"member": "V", "r²SCAN": 1.035, "LDA": 1.028, "PBE0": 1.036, "ωB97M-V": 1.038, "Hartree–Fock": 1.054}, {"member": "Cr", "r²SCAN": 1.032, "LDA": 1.025, "PBE0": 1.033, "ωB97M-V": 1.034, "Hartree–Fock": 1.049, "MP2": 1.022, "CCSD(T)": 1.031}, {"member": "Mn", "r²SCAN": 1.03, "LDA": 1.023, "PBE0": 1.032, "ωB97M-V": 1.033, "Hartree–Fock": 1.049, "MP2": 1.021, "CCSD(T)": 1.031}, {"member": "Fe", "r²SCAN": 1.032, "LDA": 1.025, "PBE0": 1.033, "ωB97M-V": 1.035, "Hartree–Fock": 1.048, "MP2": 1.026, "CCSD(T)": 1.033}, {"member": "Co", "r²SCAN": 1.039, "LDA": 1.034, "PBE0": 1.041, "ωB97M-V": 1.043, "Hartree–Fock": 1.054, "MP2": 1.033, "CCSD(T)": 1.04}, {"member": "Ni", "r²SCAN": 1.052, "LDA": 1.047, "PBE0": 1.053, "ωB97M-V": 1.055, "Hartree–Fock": 1.062, "MP2": 1.048, "CCSD(T)": 1.052}, {"member": "Cu", "r²SCAN": 1.071, "LDA": 1.067, "PBE0": 1.072, "ωB97M-V": 1.074, "Hartree–Fock": 1.076, "MP2": 1.069, "CCSD(T)": 1.071}, {"member": "Zn", "r²SCAN": 1.097, "LDA": 1.093, "PBE0": 1.098, "ωB97M-V": 1.1, "Hartree–Fock": 1.103, "MP2": 1.095, "CCSD(T)": 1.098}, {"member": "Ga", "r²SCAN": 1.112, "LDA": 1.107, "PBE0": 1.113, "ωB97M-V": 1.115, "Hartree–Fock": 1.122, "MP2": 1.11, "CCSD(T)": 1.113}, {"member": "Ge", "r²SCAN": 1.121, "LDA": 1.116, "PBE0": 1.123, "ωB97M-V": 1.124, "Hartree–Fock": 1.131, "MP2": 1.12, "CCSD(T)": 1.123}, {"member": "As", "r²SCAN": 1.134, "LDA": 1.128, "PBE0": 1.135, "ωB97M-V": 1.136, "Hartree–Fock": 1.146, "MP2": 1.133, "CCSD(T)": 1.136}, {"member": "Se", "r²SCAN": 1.146, "LDA": 1.139, "PBE0": 1.147, "ωB97M-V": 1.149, "Hartree–Fock": 1.158, "MP2": 1.143, "CCSD(T)": 1.147}, {"member": "Br", "r²SCAN": 1.163, "LDA": 1.156, "PBE0": 1.164, "ωB97M-V": 1.167, "Hartree–Fock": 1.176, "MP2": 1.162, "CCSD(T)": 1.166}, {"member": "Kr", "r²SCAN": 1.187, "LDA": 1.179, "PBE0": 1.187, "ωB97M-V": 1.19, "Hartree–Fock": 1.202, "MP2": 1.185, "CCSD(T)": 1.19}, {"member": "Rb", "r²SCAN": 1.19, "LDA": 1.182, "PBE0": 1.191, "ωB97M-V": 1.193, "Hartree–Fock": 1.207, "MP2": 1.187, "CCSD(T)": 1.192}, {"member": "Sr", "r²SCAN": 1.185, "LDA": 1.179, "PBE0": 1.187, "ωB97M-V": 1.19, "Hartree–Fock": 1.202, "MP2": 1.183, "CCSD(T)": 1.189}, {"member": "Y", "r²SCAN": 1.171, "LDA": 1.165, "PBE0": 1.172, "ωB97M-V": 1.175, "Hartree–Fock": 1.187, "MP2": 1.168, "CCSD(T)": 1.175}, {"member": "Zr", "r²SCAN": 1.159, "LDA": 1.152, "PBE0": 1.159, "ωB97M-V": 1.161, "Hartree–Fock": 1.174, "MP2": 1.153, "CCSD(T)": 1.161}, {"member": "Nb", "r²SCAN": 1.146, "LDA": 1.139, "PBE0": 1.146, "ωB97M-V": 1.147, "Hartree–Fock": 1.161, "MP2": 1.139, "CCSD(T)": 1.146}, {"member": "Mo", "r²SCAN": 1.143, "LDA": 1.136, "PBE0": 1.143, "ωB97M-V": 1.144, "Hartree–Fock": 1.156}, {"member": "Tc", "r²SCAN": 1.139, "LDA": 1.132, "PBE0": 1.139, "ωB97M-V": 1.14, "Hartree–Fock": 1.151}, {"member": "Rh", "r²SCAN": 1.152, "LDA": 1.146, "PBE0": 1.152, "ωB97M-V": 1.154, "Hartree–Fock": 1.161, "MP2": 1.146, "CCSD(T)": 1.152}, {"member": "Pd", "r²SCAN": 1.168, "LDA": 1.164, "PBE0": 1.169, "ωB97M-V": 1.171, "Hartree–Fock": 1.175, "MP2": 1.165, "CCSD(T)": 1.169}, {"member": "Ag", "r²SCAN": 1.19, "LDA": 1.185, "PBE0": 1.191, "ωB97M-V": 1.193, "Hartree–Fock": 1.197, "MP2": 1.187, "CCSD(T)": 1.191}, {"member": "Cd", "r²SCAN": 1.214, "LDA": 1.209, "PBE0": 1.214, "ωB97M-V": 1.216, "Hartree–Fock": 1.221, "MP2": 1.212, "CCSD(T)": 1.215}, {"member": "In", "r²SCAN": 1.23, "LDA": 1.223, "PBE0": 1.23, "ωB97M-V": 1.232, "Hartree–Fock": 1.24, "MP2": 1.228, "CCSD(T)": 1.232}, {"member": "Sn", "r²SCAN": 1.239, "LDA": 1.232, "PBE0": 1.24, "ωB97M-V": 1.242, "Hartree–Fock": 1.251, "MP2": 1.237, "CCSD(T)": 1.241}, {"member": "Sb", "r²SCAN": 1.249, "LDA": 1.241, "PBE0": 1.25, "ωB97M-V": 1.251, "Hartree–Fock": 1.263, "MP2": 1.247, "CCSD(T)": 1.251}, {"member": "Te", "r²SCAN": 1.257, "LDA": 1.248, "PBE0": 1.257, "ωB97M-V": 1.26, "Hartree–Fock": 1.272, "MP2": 1.254, "CCSD(T)": 1.259}, {"member": "I", "r²SCAN": 1.27, "LDA": 1.26, "PBE0": 1.27, "ωB97M-V": 1.273, "Hartree–Fock": 1.287, "MP2": 1.264, "CCSD(T)": 1.271}, {"member": "Xe", "r²SCAN": 1.289, "LDA": 1.279, "PBE0": 1.289, "ωB97M-V": 1.292, "Hartree–Fock": 1.305, "MP2": 1.285, "CCSD(T)": 1.292}, {"member": "Cs", "r²SCAN": 1.284, "LDA": 1.276, "PBE0": 1.286, "ωB97M-V": 1.289, "Hartree–Fock": 1.304, "MP2": 1.286, "CCSD(T)": 1.292}, {"member": "Ba", "r²SCAN": 1.269, "LDA": 1.262, "PBE0": 1.272, "ωB97M-V": 1.275, "Hartree–Fock": 1.293, "MP2": 1.273, "CCSD(T)": 1.279}, {"member": "La", "r²SCAN": 1.246, "LDA": 1.237, "PBE0": 1.248, "ωB97M-V": 1.25, "Hartree–Fock": 1.272, "MP2": 1.247, "CCSD(T)": 1.255}, {"member": "Lu", "r²SCAN": 1.187, "LDA": 1.181, "PBE0": 1.189, "ωB97M-V": 1.192, "Hartree–Fock": 1.203}, {"member": "Hf", "r²SCAN": 1.186, "LDA": 1.18, "PBE0": 1.187, "ωB97M-V": 1.189, "Hartree–Fock": 1.201}, {"member": "Ta", "r²SCAN": 1.18, "LDA": 1.174, "PBE0": 1.181, "ωB97M-V": 1.183, "Hartree–Fock": 1.194}, {"member": "W", "r²SCAN": 1.181, "LDA": 1.174, "PBE0": 1.181, "ωB97M-V": 1.182, "Hartree–Fock": 1.194}, {"member": "Re", "r²SCAN": 1.183, "LDA": 1.177, "PBE0": 1.184, "ωB97M-V": 1.186, "Hartree–Fock": 1.195}, {"member": "Os", "r²SCAN": 1.187, "LDA": 1.181, "PBE0": 1.188, "ωB97M-V": 1.189, "Hartree–Fock": 1.197}, {"member": "Ir", "r²SCAN": 1.197, "LDA": 1.191, "PBE0": 1.197, "ωB97M-V": 1.198, "Hartree–Fock": 1.205}, {"member": "Pt", "r²SCAN": 1.212, "LDA": 1.207, "PBE0": 1.213, "ωB97M-V": 1.214, "Hartree–Fock": 1.22}, {"member": "Au", "r²SCAN": 1.234, "LDA": 1.229, "PBE0": 1.235, "ωB97M-V": 1.237, "Hartree–Fock": 1.241}, {"member": "Hg", "r²SCAN": 1.259, "LDA": 1.254, "PBE0": 1.26, "ωB97M-V": 1.262, "Hartree–Fock": 1.265, "MP2": 1.257, "CCSD(T)": 1.261}, {"member": "Tl", "r²SCAN": 1.276, "LDA": 1.269, "PBE0": 1.276, "ωB97M-V": 1.278, "Hartree–Fock": 1.285, "MP2": 1.274, "CCSD(T)": 1.278}, {"member": "Pb", "r²SCAN": 1.287, "LDA": 1.28, "PBE0": 1.288, "ωB97M-V": 1.29, "Hartree–Fock": 1.299, "MP2": 1.285, "CCSD(T)": 1.29}, {"member": "Bi", "r²SCAN": 1.3, "LDA": 1.291, "PBE0": 1.3, "ωB97M-V": 1.301, "Hartree–Fock": 1.313, "MP2": 1.297, "CCSD(T)": 1.301}], "agreement": {"margin": 0.005, "all methods but Hartree–Fock": {"on_each_member's_sign": {"agree": 69, "disagree": 0}, "on_each_pair's_order": {"agree": 2255, "disagree": 0, "too_close_to_tell": 91}}, "all methods": {"on_each_member's_sign": {"agree": 69, "disagree": 0}, "on_each_pair's_order": {"agree": 2231, "disagree": 5, "too_close_to_tell": 110}}, "LDA against r²SCAN": {"on_each_member's_sign": {"agree": 69, "disagree": 0}, "on_each_pair's_order": {"agree": 2266, "disagree": 0, "too_close_to_tell": 80}, "mean_difference": -0.00626, "mean_absolute_difference_as_percent_of_the_mean_size": 0.6, "mean_absolute_difference_in_changes_between_members_as_percent_of_their_mean_size": 1.1}, "PBE0 against r²SCAN": {"on_each_member's_sign": {"agree": 69, "disagree": 0}, "on_each_pair's_order": {"agree": 2271, "disagree": 0, "too_close_to_tell": 75}, "mean_difference": 0.000841, "mean_absolute_difference_as_percent_of_the_mean_size": 0.1, "mean_absolute_difference_in_changes_between_members_as_percent_of_their_mean_size": 0.5}, "ωB97M-V against r²SCAN": {"on_each_member's_sign": {"agree": 69, "disagree": 0}, "on_each_pair's_order": {"agree": 2266, "disagree": 0, "too_close_to_tell": 80}, "mean_difference": 0.00262, "mean_absolute_difference_as_percent_of_the_mean_size": 0.2, "mean_absolute_difference_in_changes_between_members_as_percent_of_their_mean_size": 0.8}, "MP2 against r²SCAN": {"on_each_member's_sign": {"agree": 56, "disagree": 0}, "on_each_pair's_order": {"agree": 1502, "disagree": 0, "too_close_to_tell": 38}, "mean_difference": -0.00259, "mean_absolute_difference_as_percent_of_the_mean_size": 0.3, "mean_absolute_difference_in_changes_between_members_as_percent_of_their_mean_size": 1.3}, "CCSD(T) against r²SCAN": {"on_each_member's_sign": {"agree": 56, "disagree": 0}, "on_each_pair's_order": {"agree": 1502, "disagree": 0, "too_close_to_tell": 38}, "mean_difference": 0.00195, "mean_absolute_difference_as_percent_of_the_mean_size": 0.2, "mean_absolute_difference_in_changes_between_members_as_percent_of_their_mean_size": 1.2}, "Hartree–Fock against r²SCAN": {"on_each_member's_sign": {"agree": 69, "disagree": 0}, "on_each_pair's_order": {"agree": 2241, "disagree": 2, "too_close_to_tell": 103}, "mean_difference": 0.0121, "mean_absolute_difference_as_percent_of_the_mean_size": 1.1, "mean_absolute_difference_in_changes_between_members_as_percent_of_their_mean_size": 3.5}}}, {"quantity": "the closest approach at 100 eV less the ZBL formula's, in % of that", "methods_and_checks": [{"for": ["H", "He", "Li", "Be", "B", "C", "N", "O", "F", "Ne", "Na", "Mg", "Al", "Si", "P", "S", "Cl", "Ar", "K", "Ca", "Sc", "Ti", "V", "Cr", "Mn", "Fe", "Co", "Ni", "Cu", "Zn", "Ga", "Ge", "As", "Se", "Br", "Kr", "Rb", "Sr", "Y", "Zr", "Nb", "Mo", "Rh", "Pd", "Ag", "Cd", "In", "Sn", "Sb", "Te", "I", "Xe", "Cs", "Ba", "La", "Lu", "Hf", "Ta", "W", "Re", "Os", "Ir", "Pt", "Au", "Hg", "Tl", "Pb", "Bi"], "about": "All-electron calculations in PySCF, spin-unrestricted, with scalar relativity (spin-free X2C), Gaussian nuclei, density fitting and no spin–orbit coupling. The basis is Dyall's uncontracted all-electron triple-zeta one, to which we added even-tempered diffuse functions, and d and f functions in its gaps. It has no counterpoise correction. Of the functionals, r²SCAN is the main one, and only ωB97M-V has a term for dispersion. At each distance r²SCAN searched the spins and the numbers of filled σ, π, δ and φ orbitals, in the like double-zeta basis, with real orbitals and the symmetry C2v. It moved one electron at a time, tried the neighbouring distances' configurations and orbitals, and tried opposite spins on the two atoms. The other methods ranked up to twelve of its configurations within 2 eV of its lowest, in that basis. Its own lowest few and each of theirs were then run in the triple-zeta basis, where each method gives its lowest. They all start from r²SCAN's orbitals, so they can miss a state that it puts higher or lacks, as where Hartree–Fock would part the two spins further, or slide into another of the same symmetry. No solution's stability was tested, so one may be a saddle point, and too high. For each free atom, up to eight within 2 eV were run in every method. A d-block atom was also run from every high-spin filling of its s and d orbitals, and of their hybrids. Under about 100 eV, Hartree–Fock then made a like search of its own for the pair, and gives the lower of its two results. MP2 and CCSD(T) weren't run on that search's states. The turning point of a head-on collision with that energy in the centre-of-mass frame, by interpolating each method's energies. MP2 and CCSD(T) freeze the inner shells of heavy pairs. Hartree–Fock has no correlation, so it's also tallied apart. Pairs of noble gases missed our check against 26 curves of 14 pairs, which were fitted to the scattering of fast beams between 1954 and 1974, and mostly come from one review (Leonas, Sov. Phys. Usp. 15, 266 (1973)). At the middles of those curves, from 0.4 to 78 eV, r²SCAN's closest approach is off by a mean 5.4% (the mark was 5%, the signed mean is +3.7% and the worst 13%), CCSD(T)'s by 5.4% and the ZBL formula's by 9.7%. In its changes between pairs, of a mean 0.61 Å, r²SCAN is off by 21% (the mark was a third), with the right sign in 219 of the 222 over 0.1 Å. Other pairs are unchecked."}, {"for": ["Tc"], "about": "All-electron calculations in PySCF, spin-unrestricted, with scalar relativity (spin-free X2C), Gaussian nuclei, density fitting and no spin–orbit coupling. The basis is Dyall's uncontracted all-electron triple-zeta one, to which we added even-tempered diffuse functions, and d and f functions in its gaps. It has no counterpoise correction. Of the functionals, r²SCAN is the main one, and only ωB97M-V has a term for dispersion. At each distance r²SCAN searched the spins and the numbers of filled σ, π, δ and φ orbitals, in the like double-zeta basis, with real orbitals and the symmetry C2v. It moved one electron at a time, tried the neighbouring distances' configurations and orbitals, and tried opposite spins on the two atoms. The other methods ranked up to twelve of its configurations within 2 eV of its lowest, in that basis. Its own lowest few and each of theirs were then run in the triple-zeta basis, where each method gives its lowest. They all start from r²SCAN's orbitals, so they can miss a state that it puts higher or lacks, as where Hartree–Fock would part the two spins further, or slide into another of the same symmetry. No solution's stability was tested, so one may be a saddle point, and too high. For each free atom, up to eight within 2 eV were run in every method. A d-block atom was also run from every high-spin filling of its s and d orbitals, and of their hybrids. Under about 100 eV, Hartree–Fock then made a like search of its own for the pair, and gives the lower of its two results. MP2 and CCSD(T) weren't run on that search's states. Since r²SCAN doesn't keep Tc's d⁵s², every method, with MP2 and CCSD(T), was also run under about 15 eV from the free atoms' Hartree–Fock orbitals, with Tc in that state and any spins opposed, and gives its lowest result. The turning point of a head-on collision with that energy in the centre-of-mass frame, by interpolating each method's energies. MP2 and CCSD(T) freeze the inner shells of heavy pairs. Hartree–Fock has no correlation, so it's also tallied apart. Pairs of noble gases missed our check against 26 curves of 14 pairs, which were fitted to the scattering of fast beams between 1954 and 1974, and mostly come from one review (Leonas, Sov. Phys. Usp. 15, 266 (1973)). At the middles of those curves, from 0.4 to 78 eV, r²SCAN's closest approach is off by a mean 5.4% (the mark was 5%, the signed mean is +3.7% and the worst 13%), CCSD(T)'s by 5.4% and the ZBL formula's by 9.7%. In its changes between pairs, of a mean 0.61 Å, r²SCAN is off by 21% (the mark was a third), with the right sign in 219 of the 222 over 0.1 Å. Other pairs are unchecked."}], "members": [{"member": "H", "r²SCAN": -10.5, "LDA": -10.7, "PBE0": -10.5, "ωB97M-V": -10.5, "Hartree–Fock": -10.2, "MP2": -10.8, "CCSD(T)": -10.7}, {"member": "He", "r²SCAN": -9.3, "LDA": -9.6, "PBE0": -9.2, "ωB97M-V": -9.2, "Hartree–Fock": -8.8, "MP2": -9.6, "CCSD(T)": -9.4}, {"member": "Li", "r²SCAN": -8.4, "LDA": -9.0, "PBE0": -8.4, "ωB97M-V": -8.3, "Hartree–Fock": -7.4, "MP2": -8.7, "CCSD(T)": -8.5}, {"member": "Be", "r²SCAN": -8.4, "LDA": -8.9, "PBE0": -8.3, "ωB97M-V": -8.2, "Hartree–Fock": -7.5, "MP2": -8.5, "CCSD(T)": -8.2}, {"member": "B", "r²SCAN": -9.7, "LDA": -10.2, "PBE0": -9.6, "ωB97M-V": -9.5, "Hartree–Fock": -8.9, "MP2": -9.7, "CCSD(T)": -9.4}, {"member": "C", "r²SCAN": -11.2, "LDA": -11.7, "PBE0": -11.2, "ωB97M-V": -11.0, "Hartree–Fock": -10.5, "MP2": -11.3, "CCSD(T)": -11.0}, {"member": "N", "r²SCAN": -12.3, "LDA": -12.8, "PBE0": -12.3, "ωB97M-V": -12.2, "Hartree–Fock": -11.7, "MP2": -12.5, "CCSD(T)": -12.2}, {"member": "O", "r²SCAN": -13.2, "LDA": -13.7, "PBE0": -13.2, "ωB97M-V": -13.1, "Hartree–Fock": -12.6, "MP2": -13.5, "CCSD(T)": -13.2}, {"member": "F", "r²SCAN": -12.3, "LDA": -12.8, "PBE0": -12.3, "ωB97M-V": -12.2, "Hartree–Fock": -11.9, "MP2": -12.6, "CCSD(T)": -12.4}, {"member": "Ne", "r²SCAN": -9.0, "LDA": -9.5, "PBE0": -9.0, "ωB97M-V": -8.9, "Hartree–Fock": -8.5, "MP2": -9.2, "CCSD(T)": -9.1}, {"member": "Na", "r²SCAN": -6.5, "LDA": -7.2, "PBE0": -6.5, "ωB97M-V": -6.4, "Hartree–Fock": -5.5, "MP2": -6.8, "CCSD(T)": -6.6}, {"member": "Mg", "r²SCAN": -4.5, "LDA": -5.0, "PBE0": -4.4, "ωB97M-V": -4.2, "Hartree–Fock": -3.8, "MP2": -4.5, "CCSD(T)": -4.3}, {"member": "Al", "r²SCAN": -4.5, "LDA": -5.0, "PBE0": -4.4, "ωB97M-V": -4.3, "Hartree–Fock": -3.5, "MP2": -4.6, "CCSD(T)": -4.4}, {"member": "Si", "r²SCAN": -5.3, "LDA": -5.8, "PBE0": -5.2, "ωB97M-V": -5.1, "Hartree–Fock": -4.3, "MP2": -5.2, "CCSD(T)": -5.0}, {"member": "P", "r²SCAN": -5.8, "LDA": -6.4, "PBE0": -5.8, "ωB97M-V": -5.7, "Hartree–Fock": -4.8, "MP2": -5.9, "CCSD(T)": -5.6}, {"member": "S", "r²SCAN": -6.2, "LDA": -6.9, "PBE0": -6.2, "ωB97M-V": -6.0, "Hartree–Fock": -5.1, "MP2": -6.4, "CCSD(T)": -6.1}, {"member": "Cl", "r²SCAN": -5.9, "LDA": -6.6, "PBE0": -5.8, "ωB97M-V": -5.6, "Hartree–Fock": -4.7, "MP2": -6.2, "CCSD(T)": -5.7}, {"member": "Ar", "r²SCAN": -4.7, "LDA": -5.3, "PBE0": -4.5, "ωB97M-V": -4.3, "Hartree–Fock": -3.3, "MP2": -4.9, "CCSD(T)": -4.4}, {"member": "K", "r²SCAN": -5.3, "LDA": -6.0, "PBE0": -5.1, "ωB97M-V": -4.9, "Hartree–Fock": -3.7, "MP2": -5.6, "CCSD(T)": -5.0}, {"member": "Ca", "r²SCAN": -6.8, "LDA": -7.3, "PBE0": -6.5, "ωB97M-V": -6.3, "Hartree–Fock": -5.0, "MP2": -6.9, "CCSD(T)": -6.3}, {"member": "Sc", "r²SCAN": -8.7, "LDA": -9.3, "PBE0": -8.6, "ωB97M-V": -8.3, "Hartree–Fock": -7.0, "MP2": -9.1, "CCSD(T)": -8.4}, {"member": "Ti", "r²SCAN": -10.5, "LDA": -11.1, "PBE0": -10.3, "ωB97M-V": -10.1, "Hartree–Fock": -8.8}, {"member": "V", "r²SCAN": -12.1, "LDA": -12.7, "PBE0": -12.0, "ωB97M-V": -11.9, "Hartree–Fock": -10.5}, {"member": "Cr", "r²SCAN": -12.9, "LDA": -13.4, "PBE0": -12.8, "ωB97M-V": -12.7, "Hartree–Fock": -11.4, "MP2": -13.7, "CCSD(T)": -12.9}, {"member": "Mn", "r²SCAN": -13.5, "LDA": -14.1, "PBE0": -13.4, "ωB97M-V": -13.2, "Hartree–Fock": -11.9, "MP2": -14.3, "CCSD(T)": -13.4}, {"member": "Fe", "r²SCAN": -13.8, "LDA": -14.4, "PBE0": -13.7, "ωB97M-V": -13.6, "Hartree–Fock": -12.5, "MP2": -14.3, "CCSD(T)": -13.8}, {"member": "Co", "r²SCAN": -13.7, "LDA": -14.1, "PBE0": -13.5, "ωB97M-V": -13.4, "Hartree–Fock": -12.5, "MP2": -14.2, "CCSD(T)": -13.6}, {"member": "Ni", "r²SCAN": -13.1, "LDA": -13.4, "PBE0": -13.0, "ωB97M-V": -12.8, "Hartree–Fock": -12.2, "MP2": -13.4, "CCSD(T)": -13.1}, {"member": "Cu", "r²SCAN": -11.9, "LDA": -12.2, "PBE0": -11.8, "ωB97M-V": -11.7, "Hartree–Fock": -11.5, "MP2": -12.0, "CCSD(T)": -11.9}, {"member": "Zn", "r²SCAN": -10.2, "LDA": -10.5, "PBE0": -10.1, "ωB97M-V": -9.9, "Hartree–Fock": -9.7, "MP2": -10.4, "CCSD(T)": -10.1}, {"member": "Ga", "r²SCAN": -9.3, "LDA": -9.8, "PBE0": -9.2, "ωB97M-V": -9.1, "Hartree–Fock": -8.5, "MP2": -9.5, "CCSD(T)": -9.2}, {"member": "Ge", "r²SCAN": -9.0, "LDA": -9.4, "PBE0": -8.8, "ωB97M-V": -8.7, "Hartree–Fock": -8.1, "MP2": -9.1, "CCSD(T)": -8.8}, {"member": "As", "r²SCAN": -8.3, "LDA": -8.8, "PBE0": -8.2, "ωB97M-V": -8.1, "Hartree–Fock": -7.3, "MP2": -8.4, "CCSD(T)": -8.1}, {"member": "Se", "r²SCAN": -7.6, "LDA": -8.2, "PBE0": -7.6, "ωB97M-V": -7.4, "Hartree–Fock": -6.7, "MP2": -7.9, "CCSD(T)": -7.6}, {"member": "Br", "r²SCAN": -6.6, "LDA": -7.2, "PBE0": -6.5, "ωB97M-V": -6.3, "Hartree–Fock": -5.6, "MP2": -6.7, "CCSD(T)": -6.4}, {"member": "Kr", "r²SCAN": -5.1, "LDA": -5.7, "PBE0": -5.0, "ωB97M-V": -4.8, "Hartree–Fock": -3.9, "MP2": -5.2, "CCSD(T)": -4.8}, {"member": "Rb", "r²SCAN": -5.1, "LDA": -5.8, "PBE0": -5.1, "ωB97M-V": -4.9, "Hartree–Fock": -3.8, "MP2": -5.4, "CCSD(T)": -4.9}, {"member": "Sr", "r²SCAN": -5.9, "LDA": -6.3, "PBE0": -5.7, "ωB97M-V": -5.5, "Hartree–Fock": -4.5, "MP2": -6.0, "CCSD(T)": -5.5}, {"member": "Y", "r²SCAN": -7.2, "LDA": -7.7, "PBE0": -7.1, "ωB97M-V": -6.9, "Hartree–Fock": -6.0, "MP2": -7.5, "CCSD(T)": -7.0}, {"member": "Zr", "r²SCAN": -8.5, "LDA": -9.1, "PBE0": -8.5, "ωB97M-V": -8.3, "Hartree–Fock": -7.3, "MP2": -8.9, "CCSD(T)": -8.3}, {"member": "Nb", "r²SCAN": -9.8, "LDA": -10.3, "PBE0": -9.8, "ωB97M-V": -9.7, "Hartree–Fock": -8.6, "MP2": -10.3, "CCSD(T)": -9.8}, {"member": "Mo", "r²SCAN": -10.3, "LDA": -10.9, "PBE0": -10.3, "ωB97M-V": -10.2, "Hartree–Fock": -9.3}, {"member": "Tc", "r²SCAN": -10.9, "LDA": -11.4, "PBE0": -10.9, "ωB97M-V": -10.8, "Hartree–Fock": -9.9}, {"member": "Rh", "r²SCAN": -10.4, "LDA": -10.8, "PBE0": -10.3, "ωB97M-V": -10.2, "Hartree–Fock": -9.7, "MP2": -10.8, "CCSD(T)": -10.4}, {"member": "Pd", "r²SCAN": -9.3, "LDA": -9.7, "PBE0": -9.2, "ωB97M-V": -9.1, "Hartree–Fock": -8.8, "MP2": -9.6, "CCSD(T)": -9.3}, {"member": "Ag", "r²SCAN": -7.8, "LDA": -8.2, "PBE0": -7.8, "ωB97M-V": -7.6, "Hartree–Fock": -7.3, "MP2": -8.1, "CCSD(T)": -7.8}, {"member": "Cd", "r²SCAN": -6.3, "LDA": -6.7, "PBE0": -6.2, "ωB97M-V": -6.0, "Hartree–Fock": -5.7, "MP2": -6.4, "CCSD(T)": -6.1}, {"member": "In", "r²SCAN": -5.2, "LDA": -5.7, "PBE0": -5.2, "ωB97M-V": -5.0, "Hartree–Fock": -4.5, "MP2": -5.4, "CCSD(T)": -5.1}, {"member": "Sn", "r²SCAN": -4.7, "LDA": -5.3, "PBE0": -4.7, "ωB97M-V": -4.5, "Hartree–Fock": -3.8, "MP2": -4.9, "CCSD(T)": -4.6}, {"member": "Sb", "r²SCAN": -4.2, "LDA": -4.8, "PBE0": -4.2, "ωB97M-V": -4.0, "Hartree–Fock": -3.1, "MP2": -4.3, "CCSD(T)": -4.0}, {"member": "Te", "r²SCAN": -3.8, "LDA": -4.5, "PBE0": -3.8, "ωB97M-V": -3.6, "Hartree–Fock": -2.6, "MP2": -4.0, "CCSD(T)": -3.7}, {"member": "I", "r²SCAN": -3.0, "LDA": -3.8, "PBE0": -3.0, "ωB97M-V": -2.8, "Hartree–Fock": -1.7, "MP2": -3.4, "CCSD(T)": -2.9}, {"member": "Xe", "r²SCAN": -1.8, "LDA": -2.5, "PBE0": -1.7, "ωB97M-V": -1.5, "Hartree–Fock": -0.5, "MP2": -2.1, "CCSD(T)": -1.6}, {"member": "Cs", "r²SCAN": -2.3, "LDA": -3.0, "PBE0": -2.2, "ωB97M-V": -2.0, "Hartree–Fock": -0.8, "MP2": -2.2, "CCSD(T)": -1.8}, {"member": "Ba", "r²SCAN": -3.7, "LDA": -4.2, "PBE0": -3.5, "ωB97M-V": -3.2, "Hartree–Fock": -1.9, "MP2": -3.4, "CCSD(T)": -3.0}, {"member": "La", "r²SCAN": -5.6, "LDA": -6.3, "PBE0": -5.5, "ωB97M-V": -5.3, "Hartree–Fock": -3.7, "MP2": -5.5, "CCSD(T)": -5.0}, {"member": "Lu", "r²SCAN": -12.2, "LDA": -12.6, "PBE0": -12.1, "ωB97M-V": -11.9, "Hartree–Fock": -11.1}, {"member": "Hf", "r²SCAN": -12.4, "LDA": -12.9, "PBE0": -12.3, "ωB97M-V": -12.2, "Hartree–Fock": -11.3}, {"member": "Ta", "r²SCAN": -13.0, "LDA": -13.5, "PBE0": -12.9, "ωB97M-V": -12.8, "Hartree–Fock": -11.9}, {"member": "W", "r²SCAN": -13.0, "LDA": -13.5, "PBE0": -13.0, "ωB97M-V": -12.9, "Hartree–Fock": -12.1}, {"member": "Re", "r²SCAN": -13.0, "LDA": -13.5, "PBE0": -13.0, "ωB97M-V": -12.8, "Hartree–Fock": -12.1}, {"member": "Os", "r²SCAN": -12.8, "LDA": -13.3, "PBE0": -12.8, "ωB97M-V": -12.7, "Hartree–Fock": -12.1}, {"member": "Ir", "r²SCAN": -12.2, "LDA": -12.7, "PBE0": -12.2, "ωB97M-V": -12.1, "Hartree–Fock": -11.6}, {"member": "Pt", "r²SCAN": -11.3, "LDA": -11.6, "PBE0": -11.2, "ωB97M-V": -11.1, "Hartree–Fock": -10.7}, {"member": "Au", "r²SCAN": -9.8, "LDA": -10.1, "PBE0": -9.7, "ωB97M-V": -9.6, "Hartree–Fock": -9.2}, {"member": "Hg", "r²SCAN": -8.0, "LDA": -8.4, "PBE0": -8.0, "ωB97M-V": -7.8, "Hartree–Fock": -7.6, "MP2": -8.1, "CCSD(T)": -7.9}, {"member": "Tl", "r²SCAN": -6.9, "LDA": -7.4, "PBE0": -6.9, "ωB97M-V": -6.8, "Hartree–Fock": -6.3, "MP2": -7.1, "CCSD(T)": -6.8}, {"member": "Pb", "r²SCAN": -6.2, "LDA": -6.7, "PBE0": -6.2, "ωB97M-V": -6.0, "Hartree–Fock": -5.4, "MP2": -6.3, "CCSD(T)": -6.0}, {"member": "Bi", "r²SCAN": -5.4, "LDA": -6.1, "PBE0": -5.4, "ωB97M-V": -5.3, "Hartree–Fock": -4.4, "MP2": -5.6, "CCSD(T)": -5.3}], "agreement": {"margin": 0.5, "all methods but Hartree–Fock": {"on_each_member's_sign": {"agree": 69, "disagree": 0}, "on_each_pair's_order": {"agree": 2088, "disagree": 0, "too_close_to_tell": 258}}, "all methods": {"on_each_member's_sign": {"agree": 68, "disagree": 0, "too_close_to_tell": 1}, "on_each_pair's_order": {"agree": 2027, "disagree": 5, "too_close_to_tell": 314}}, "LDA against r²SCAN": {"on_each_member's_sign": {"agree": 69, "disagree": 0}, "on_each_pair's_order": {"agree": 2117, "disagree": 0, "too_close_to_tell": 229}, "mean_difference": -0.52, "mean_absolute_difference_as_percent_of_the_mean_size": 6.1, "mean_absolute_difference_in_changes_between_members_as_percent_of_their_mean_size": 3.6}, "PBE0 against r²SCAN": {"on_each_member's_sign": {"agree": 69, "disagree": 0}, "on_each_pair's_order": {"agree": 2128, "disagree": 0, "too_close_to_tell": 218}, "mean_difference": 0.0696, "mean_absolute_difference_as_percent_of_the_mean_size": 0.8, "mean_absolute_difference_in_changes_between_members_as_percent_of_their_mean_size": 1.9}, "ωB97M-V against r²SCAN": {"on_each_member's_sign": {"agree": 69, "disagree": 0}, "on_each_pair's_order": {"agree": 2124, "disagree": 0, "too_close_to_tell": 222}, "mean_difference": 0.219, "mean_absolute_difference_as_percent_of_the_mean_size": 2.6, "mean_absolute_difference_in_changes_between_members_as_percent_of_their_mean_size": 2.9}, "MP2 against r²SCAN": {"on_each_member's_sign": {"agree": 56, "disagree": 0}, "on_each_pair's_order": {"agree": 1382, "disagree": 0, "too_close_to_tell": 158}, "mean_difference": -0.22, "mean_absolute_difference_as_percent_of_the_mean_size": 3.1, "mean_absolute_difference_in_changes_between_members_as_percent_of_their_mean_size": 5.6}, "CCSD(T) against r²SCAN": {"on_each_member's_sign": {"agree": 56, "disagree": 0}, "on_each_pair's_order": {"agree": 1380, "disagree": 0, "too_close_to_tell": 160}, "mean_difference": 0.146, "mean_absolute_difference_as_percent_of_the_mean_size": 2.2, "mean_absolute_difference_in_changes_between_members_as_percent_of_their_mean_size": 5.2}, "Hartree–Fock against r²SCAN": {"on_each_member's_sign": {"agree": 68, "disagree": 0, "too_close_to_tell": 1}, "on_each_pair's_order": {"agree": 2055, "disagree": 1, "too_close_to_tell": 290}, "mean_difference": 1.0, "mean_absolute_difference_as_percent_of_the_mean_size": 11.7, "mean_absolute_difference_in_changes_between_members_as_percent_of_their_mean_size": 11.7}}}, {"quantity": "the closest approach at 1000 eV, in Å", "methods_and_checks": [{"for": ["H", "He", "Li", "Be", "B", "C", "N", "O", "F", "Ne", "Na", "Mg", "Al", "Si", "P", "S", "Cl", "Ar", "K", "Ca", "Sc", "Ti", "V", "Cr", "Mn", "Fe", "Co", "Ni", "Cu", "Zn", "Ga", "Ge", "As", "Se", "Br", "Kr", "Rb", "Sr", "Y", "Zr", "Nb", "Mo", "Rh", "Pd", "Ag", "Cd", "In", "Sn", "Sb", "Te", "I", "Xe", "Cs", "Ba", "La", "Lu", "Hf", "Ta", "W", "Re", "Os", "Ir", "Pt", "Au", "Hg", "Tl", "Pb", "Bi"], "about": "All-electron calculations in PySCF, spin-unrestricted, with scalar relativity (spin-free X2C), Gaussian nuclei, density fitting and no spin–orbit coupling. The basis is Dyall's uncontracted all-electron triple-zeta one, to which we added even-tempered diffuse functions, and d and f functions in its gaps. It has no counterpoise correction. Of the functionals, r²SCAN is the main one, and only ωB97M-V has a term for dispersion. At each distance r²SCAN searched the spins and the numbers of filled σ, π, δ and φ orbitals, in the like double-zeta basis, with real orbitals and the symmetry C2v. It moved one electron at a time, tried the neighbouring distances' configurations and orbitals, and tried opposite spins on the two atoms. The other methods ranked up to twelve of its configurations within 2 eV of its lowest, in that basis. Its own lowest few and each of theirs were then run in the triple-zeta basis, where each method gives its lowest. They all start from r²SCAN's orbitals, so they can miss a state that it puts higher or lacks, as where Hartree–Fock would part the two spins further, or slide into another of the same symmetry. No solution's stability was tested, so one may be a saddle point, and too high. For each free atom, up to eight within 2 eV were run in every method. A d-block atom was also run from every high-spin filling of its s and d orbitals, and of their hybrids. Under about 100 eV, Hartree–Fock then made a like search of its own for the pair, and gives the lower of its two results. MP2 and CCSD(T) weren't run on that search's states. The turning point of a head-on collision with that energy in the centre-of-mass frame, by interpolating each method's energies. MP2 and CCSD(T) freeze the inner shells of heavy pairs. Hartree–Fock has no correlation, so it's also tallied apart. Pairs of noble gases missed our check against 26 curves of 14 pairs, which were fitted to the scattering of fast beams between 1954 and 1974, and mostly come from one review (Leonas, Sov. Phys. Usp. 15, 266 (1973)). At the middles of those curves, from 0.4 to 78 eV, r²SCAN's closest approach is off by a mean 5.4% (the mark was 5%, the signed mean is +3.7% and the worst 13%), CCSD(T)'s by 5.4% and the ZBL formula's by 9.7%. In its changes between pairs, of a mean 0.61 Å, r²SCAN is off by 21% (the mark was a third), with the right sign in 219 of the 222 over 0.1 Å. Other pairs are unchecked."}, {"for": ["Tc"], "about": "All-electron calculations in PySCF, spin-unrestricted, with scalar relativity (spin-free X2C), Gaussian nuclei, density fitting and no spin–orbit coupling. The basis is Dyall's uncontracted all-electron triple-zeta one, to which we added even-tempered diffuse functions, and d and f functions in its gaps. It has no counterpoise correction. Of the functionals, r²SCAN is the main one, and only ωB97M-V has a term for dispersion. At each distance r²SCAN searched the spins and the numbers of filled σ, π, δ and φ orbitals, in the like double-zeta basis, with real orbitals and the symmetry C2v. It moved one electron at a time, tried the neighbouring distances' configurations and orbitals, and tried opposite spins on the two atoms. The other methods ranked up to twelve of its configurations within 2 eV of its lowest, in that basis. Its own lowest few and each of theirs were then run in the triple-zeta basis, where each method gives its lowest. They all start from r²SCAN's orbitals, so they can miss a state that it puts higher or lacks, as where Hartree–Fock would part the two spins further, or slide into another of the same symmetry. No solution's stability was tested, so one may be a saddle point, and too high. For each free atom, up to eight within 2 eV were run in every method. A d-block atom was also run from every high-spin filling of its s and d orbitals, and of their hybrids. Under about 100 eV, Hartree–Fock then made a like search of its own for the pair, and gives the lower of its two results. MP2 and CCSD(T) weren't run on that search's states. Since r²SCAN doesn't keep Tc's d⁵s², every method, with MP2 and CCSD(T), was also run under about 15 eV from the free atoms' Hartree–Fock orbitals, with Tc in that state and any spins opposed, and gives its lowest result. The turning point of a head-on collision with that energy in the centre-of-mass frame, by interpolating each method's energies. MP2 and CCSD(T) freeze the inner shells of heavy pairs. Hartree–Fock has no correlation, so it's also tallied apart. Pairs of noble gases missed our check against 26 curves of 14 pairs, which were fitted to the scattering of fast beams between 1954 and 1974, and mostly come from one review (Leonas, Sov. Phys. Usp. 15, 266 (1973)). At the middles of those curves, from 0.4 to 78 eV, r²SCAN's closest approach is off by a mean 5.4% (the mark was 5%, the signed mean is +3.7% and the worst 13%), CCSD(T)'s by 5.4% and the ZBL formula's by 9.7%. In its changes between pairs, of a mean 0.61 Å, r²SCAN is off by 21% (the mark was a third), with the right sign in 219 of the 222 over 0.1 Å. Other pairs are unchecked."}], "members": [{"member": "H", "r²SCAN": 0.222, "LDA": 0.222, "PBE0": 0.222, "ωB97M-V": 0.222, "Hartree–Fock": 0.221, "MP2": 0.221, "CCSD(T)": 0.221}, {"member": "He", "r²SCAN": 0.296, "LDA": 0.296, "PBE0": 0.296, "ωB97M-V": 0.296, "Hartree–Fock": 0.296, "MP2": 0.296, "CCSD(T)": 0.296}, {"member": "Li", "r²SCAN": 0.347, "LDA": 0.347, "PBE0": 0.347, "ωB97M-V": 0.347, "Hartree–Fock": 0.347, "MP2": 0.347, "CCSD(T)": 0.347}, {"member": "Be", "r²SCAN": 0.385, "LDA": 0.384, "PBE0": 0.385, "ωB97M-V": 0.385, "Hartree–Fock": 0.385, "MP2": 0.384, "CCSD(T)": 0.384}, {"member": "B", "r²SCAN": 0.413, "LDA": 0.413, "PBE0": 0.413, "ωB97M-V": 0.414, "Hartree–Fock": 0.414, "MP2": 0.413, "CCSD(T)": 0.414}, {"member": "C", "r²SCAN": 0.437, "LDA": 0.436, "PBE0": 0.437, "ωB97M-V": 0.437, "Hartree–Fock": 0.437, "MP2": 0.437, "CCSD(T)": 0.437}, {"member": "N", "r²SCAN": 0.457, "LDA": 0.456, "PBE0": 0.457, "ωB97M-V": 0.457, "Hartree–Fock": 0.458, "MP2": 0.457, "CCSD(T)": 0.457}, {"member": "O", "r²SCAN": 0.475, "LDA": 0.474, "PBE0": 0.475, "ωB97M-V": 0.475, "Hartree–Fock": 0.476, "MP2": 0.475, "CCSD(T)": 0.475}, {"member": "F", "r²SCAN": 0.492, "LDA": 0.491, "PBE0": 0.492, "ωB97M-V": 0.492, "Hartree–Fock": 0.493, "MP2": 0.491, "CCSD(T)": 0.492}, {"member": "Ne", "r²SCAN": 0.509, "LDA": 0.509, "PBE0": 0.509, "ωB97M-V": 0.51, "Hartree–Fock": 0.51, "MP2": 0.509, "CCSD(T)": 0.509}, {"member": "Na", "r²SCAN": 0.524, "LDA": 0.523, "PBE0": 0.524, "ωB97M-V": 0.524, "Hartree–Fock": 0.525, "MP2": 0.524, "CCSD(T)": 0.524}, {"member": "Mg", "r²SCAN": 0.538, "LDA": 0.537, "PBE0": 0.538, "ωB97M-V": 0.538, "Hartree–Fock": 0.538, "MP2": 0.537, "CCSD(T)": 0.538}, {"member": "Al", "r²SCAN": 0.55, "LDA": 0.549, "PBE0": 0.55, "ωB97M-V": 0.55, "Hartree–Fock": 0.55}, {"member": "Si", "r²SCAN": 0.56, "LDA": 0.559, "PBE0": 0.56, "ωB97M-V": 0.56, "Hartree–Fock": 0.561, "MP2": 0.561, "CCSD(T)": 0.561}, {"member": "P", "r²SCAN": 0.569, "LDA": 0.568, "PBE0": 0.569, "ωB97M-V": 0.569, "Hartree–Fock": 0.57, "MP2": 0.569, "CCSD(T)": 0.569}, {"member": "S", "r²SCAN": 0.577, "LDA": 0.576, "PBE0": 0.577, "ωB97M-V": 0.577, "Hartree–Fock": 0.578, "MP2": 0.577, "CCSD(T)": 0.577}, {"member": "Cl", "r²SCAN": 0.586, "LDA": 0.584, "PBE0": 0.585, "ωB97M-V": 0.586, "Hartree–Fock": 0.586, "MP2": 0.585, "CCSD(T)": 0.586}, {"member": "Ar", "r²SCAN": 0.595, "LDA": 0.594, "PBE0": 0.595, "ωB97M-V": 0.595, "Hartree–Fock": 0.595, "MP2": 0.594, "CCSD(T)": 0.595}, {"member": "K", "r²SCAN": 0.602, "LDA": 0.601, "PBE0": 0.602, "ωB97M-V": 0.602, "Hartree–Fock": 0.603, "MP2": 0.602, "CCSD(T)": 0.602}, {"member": "Ca", "r²SCAN": 0.608, "LDA": 0.607, "PBE0": 0.608, "ωB97M-V": 0.608, "Hartree–Fock": 0.609, "MP2": 0.608, "CCSD(T)": 0.608}, {"member": "Sc", "r²SCAN": 0.613, "LDA": 0.612, "PBE0": 0.613, "ωB97M-V": 0.613, "Hartree–Fock": 0.614, "MP2": 0.612, "CCSD(T)": 0.613}, {"member": "Ti", "r²SCAN": 0.618, "LDA": 0.616, "PBE0": 0.618, "ωB97M-V": 0.618, "Hartree–Fock": 0.619}, {"member": "V", "r²SCAN": 0.622, "LDA": 0.621, "PBE0": 0.622, "ωB97M-V": 0.622, "Hartree–Fock": 0.623}, {"member": "Cr", "r²SCAN": 0.626, "LDA": 0.625, "PBE0": 0.626, "ωB97M-V": 0.627, "Hartree–Fock": 0.627, "MP2": 0.625, "CCSD(T)": 0.626}, {"member": "Mn", "r²SCAN": 0.631, "LDA": 0.629, "PBE0": 0.631, "ωB97M-V": 0.631, "Hartree–Fock": 0.632, "MP2": 0.63, "CCSD(T)": 0.631}, {"member": "Fe", "r²SCAN": 0.635, "LDA": 0.634, "PBE0": 0.635, "ωB97M-V": 0.635, "Hartree–Fock": 0.636}, {"member": "Co", "r²SCAN": 0.639, "LDA": 0.638, "PBE0": 0.639, "ωB97M-V": 0.639, "Hartree–Fock": 0.64}, {"member": "Ni", "r²SCAN": 0.643, "LDA": 0.642, "PBE0": 0.643, "ωB97M-V": 0.643, "Hartree–Fock": 0.644}, {"member": "Cu", "r²SCAN": 0.648, "LDA": 0.647, "PBE0": 0.648, "ωB97M-V": 0.648, "Hartree–Fock": 0.648}, {"member": "Zn", "r²SCAN": 0.653, "LDA": 0.652, "PBE0": 0.653, "ωB97M-V": 0.654, "Hartree–Fock": 0.653}, {"member": "Ga", "r²SCAN": 0.658, "LDA": 0.657, "PBE0": 0.658, "ωB97M-V": 0.658, "Hartree–Fock": 0.658}, {"member": "Ge", "r²SCAN": 0.662, "LDA": 0.662, "PBE0": 0.662, "ωB97M-V": 0.663, "Hartree–Fock": 0.663}, {"member": "As", "r²SCAN": 0.667, "LDA": 0.666, "PBE0": 0.667, "ωB97M-V": 0.667, "Hartree–Fock": 0.667}, {"member": "Se", "r²SCAN": 0.671, "LDA": 0.67, "PBE0": 0.671, "ωB97M-V": 0.672, "Hartree–Fock": 0.672, "MP2": 0.67, "CCSD(T)": 0.671}, {"member": "Br", "r²SCAN": 0.677, "LDA": 0.675, "PBE0": 0.676, "ωB97M-V": 0.677, "Hartree–Fock": 0.677, "MP2": 0.677, "CCSD(T)": 0.677}, {"member": "Kr", "r²SCAN": 0.683, "LDA": 0.682, "PBE0": 0.683, "ωB97M-V": 0.683, "Hartree–Fock": 0.683, "MP2": 0.683, "CCSD(T)": 0.683}, {"member": "Rb", "r²SCAN": 0.688, "LDA": 0.687, "PBE0": 0.688, "ωB97M-V": 0.688, "Hartree–Fock": 0.688, "MP2": 0.688, "CCSD(T)": 0.688}, {"member": "Sr", "r²SCAN": 0.692, "LDA": 0.691, "PBE0": 0.692, "ωB97M-V": 0.692, "Hartree–Fock": 0.693, "MP2": 0.692, "CCSD(T)": 0.692}, {"member": "Y", "r²SCAN": 0.695, "LDA": 0.694, "PBE0": 0.695, "ωB97M-V": 0.695, "Hartree–Fock": 0.696, "MP2": 0.695, "CCSD(T)": 0.695}, {"member": "Zr", "r²SCAN": 0.699, "LDA": 0.697, "PBE0": 0.699, "ωB97M-V": 0.699, "Hartree–Fock": 0.699, "MP2": 0.698, "CCSD(T)": 0.699}, {"member": "Nb", "r²SCAN": 0.702, "LDA": 0.701, "PBE0": 0.702, "ωB97M-V": 0.702, "Hartree–Fock": 0.703, "MP2": 0.701, "CCSD(T)": 0.702}, {"member": "Mo", "r²SCAN": 0.706, "LDA": 0.704, "PBE0": 0.705, "ωB97M-V": 0.706, "Hartree–Fock": 0.707}, {"member": "Tc", "r²SCAN": 0.709, "LDA": 0.708, "PBE0": 0.709, "ωB97M-V": 0.709, "Hartree–Fock": 0.71}, {"member": "Rh", "r²SCAN": 0.716, "LDA": 0.715, "PBE0": 0.716, "ωB97M-V": 0.717, "Hartree–Fock": 0.717, "MP2": 0.716, "CCSD(T)": 0.716}, {"member": "Pd", "r²SCAN": 0.721, "LDA": 0.72, "PBE0": 0.721, "ωB97M-V": 0.721, "Hartree–Fock": 0.721, "MP2": 0.72, "CCSD(T)": 0.721}, {"member": "Ag", "r²SCAN": 0.726, "LDA": 0.725, "PBE0": 0.726, "ωB97M-V": 0.726, "Hartree–Fock": 0.726, "MP2": 0.725, "CCSD(T)": 0.725}, {"member": "Cd", "r²SCAN": 0.73, "LDA": 0.729, "PBE0": 0.73, "ωB97M-V": 0.731, "Hartree–Fock": 0.731}, {"member": "In", "r²SCAN": 0.734, "LDA": 0.733, "PBE0": 0.734, "ωB97M-V": 0.734, "Hartree–Fock": 0.735}, {"member": "Sn", "r²SCAN": 0.737, "LDA": 0.736, "PBE0": 0.737, "ωB97M-V": 0.738, "Hartree–Fock": 0.739}, {"member": "Sb", "r²SCAN": 0.741, "LDA": 0.739, "PBE0": 0.74, "ωB97M-V": 0.741, "Hartree–Fock": 0.742}, {"member": "Te", "r²SCAN": 0.744, "LDA": 0.742, "PBE0": 0.744, "ωB97M-V": 0.744, "Hartree–Fock": 0.745}, {"member": "I", "r²SCAN": 0.747, "LDA": 0.745, "PBE0": 0.747, "ωB97M-V": 0.747, "Hartree–Fock": 0.749, "MP2": 0.746, "CCSD(T)": 0.747}, {"member": "Xe", "r²SCAN": 0.751, "LDA": 0.75, "PBE0": 0.751, "ωB97M-V": 0.751, "Hartree–Fock": 0.753, "MP2": 0.751, "CCSD(T)": 0.752}, {"member": "Cs", "r²SCAN": 0.753, "LDA": 0.752, "PBE0": 0.753, "ωB97M-V": 0.754, "Hartree–Fock": 0.756}, {"member": "Ba", "r²SCAN": 0.754, "LDA": 0.752, "PBE0": 0.754, "ωB97M-V": 0.755, "Hartree–Fock": 0.757, "MP2": 0.755, "CCSD(T)": 0.756}, {"member": "La", "r²SCAN": 0.753, "LDA": 0.752, "PBE0": 0.753, "ωB97M-V": 0.754, "Hartree–Fock": 0.757, "MP2": 0.754, "CCSD(T)": 0.755}, {"member": "Lu", "r²SCAN": 0.747, "LDA": 0.747, "PBE0": 0.747, "ωB97M-V": 0.748, "Hartree–Fock": 0.747}, {"member": "Hf", "r²SCAN": 0.749, "LDA": 0.748, "PBE0": 0.749, "ωB97M-V": 0.749, "Hartree–Fock": 0.749}, {"member": "Ta", "r²SCAN": 0.75, "LDA": 0.749, "PBE0": 0.75, "ωB97M-V": 0.751, "Hartree–Fock": 0.751}, {"member": "W", "r²SCAN": 0.753, "LDA": 0.752, "PBE0": 0.753, "ωB97M-V": 0.753, "Hartree–Fock": 0.753}, {"member": "Re", "r²SCAN": 0.756, "LDA": 0.754, "PBE0": 0.755, "ωB97M-V": 0.756, "Hartree–Fock": 0.756}, {"member": "Os", "r²SCAN": 0.758, "LDA": 0.757, "PBE0": 0.758, "ωB97M-V": 0.758, "Hartree–Fock": 0.759}, {"member": "Ir", "r²SCAN": 0.762, "LDA": 0.761, "PBE0": 0.761, "ωB97M-V": 0.762, "Hartree–Fock": 0.762}, {"member": "Pt", "r²SCAN": 0.766, "LDA": 0.765, "PBE0": 0.765, "ωB97M-V": 0.766, "Hartree–Fock": 0.766}, {"member": "Au", "r²SCAN": 0.77, "LDA": 0.769, "PBE0": 0.77, "ωB97M-V": 0.77, "Hartree–Fock": 0.771}, {"member": "Hg", "r²SCAN": 0.775, "LDA": 0.774, "PBE0": 0.775, "ωB97M-V": 0.775, "Hartree–Fock": 0.775}, {"member": "Tl", "r²SCAN": 0.779, "LDA": 0.778, "PBE0": 0.779, "ωB97M-V": 0.779, "Hartree–Fock": 0.78}, {"member": "Pb", "r²SCAN": 0.782, "LDA": 0.781, "PBE0": 0.782, "ωB97M-V": 0.783, "Hartree–Fock": 0.783}, {"member": "Bi", "r²SCAN": 0.786, "LDA": 0.784, "PBE0": 0.786, "ωB97M-V": 0.786, "Hartree–Fock": 0.787}], "agreement": {"margin": 0.005, "all methods but Hartree–Fock": {"on_each_member's_sign": {"agree": 69, "disagree": 0}, "on_each_pair's_order": {"agree": 2264, "disagree": 0, "too_close_to_tell": 82}}, "all methods": {"on_each_member's_sign": {"agree": 69, "disagree": 0}, "on_each_pair's_order": {"agree": 2260, "disagree": 0, "too_close_to_tell": 86}}, "LDA against r²SCAN": {"on_each_member's_sign": {"agree": 69, "disagree": 0}, "on_each_pair's_order": {"agree": 2264, "disagree": 0, "too_close_to_tell": 82}, "mean_difference": -0.00107, "mean_absolute_difference_as_percent_of_the_mean_size": 0.2, "mean_absolute_difference_in_changes_between_members_as_percent_of_their_mean_size": 0.4}, "PBE0 against r²SCAN": {"on_each_member's_sign": {"agree": 69, "disagree": 0}, "on_each_pair's_order": {"agree": 2268, "disagree": 0, "too_close_to_tell": 78}, "mean_difference": -0.000101, "mean_absolute_difference_as_percent_of_the_mean_size": 0.0, "mean_absolute_difference_in_changes_between_members_as_percent_of_their_mean_size": 0.1}, "ωB97M-V against r²SCAN": {"on_each_member's_sign": {"agree": 69, "disagree": 0}, "on_each_pair's_order": {"agree": 2267, "disagree": 0, "too_close_to_tell": 79}, "mean_difference": 0.000217, "mean_absolute_difference_as_percent_of_the_mean_size": 0.0, "mean_absolute_difference_in_changes_between_members_as_percent_of_their_mean_size": 0.3}, "MP2 against r²SCAN": {"on_each_member's_sign": {"agree": 37, "disagree": 0}, "on_each_pair's_order": {"agree": 653, "disagree": 0, "too_close_to_tell": 13}, "mean_difference": -0.000324, "mean_absolute_difference_as_percent_of_the_mean_size": 0.1, "mean_absolute_difference_in_changes_between_members_as_percent_of_their_mean_size": 0.4}, "CCSD(T) against r²SCAN": {"on_each_member's_sign": {"agree": 37, "disagree": 0}, "on_each_pair's_order": {"agree": 653, "disagree": 0, "too_close_to_tell": 13}, "mean_difference": 0.000108, "mean_absolute_difference_as_percent_of_the_mean_size": 0.0, "mean_absolute_difference_in_changes_between_members_as_percent_of_their_mean_size": 0.3}, "Hartree–Fock against r²SCAN": {"on_each_member's_sign": {"agree": 69, "disagree": 0}, "on_each_pair's_order": {"agree": 2264, "disagree": 0, "too_close_to_tell": 82}, "mean_difference": 0.000754, "mean_absolute_difference_as_percent_of_the_mean_size": 0.1, "mean_absolute_difference_in_changes_between_members_as_percent_of_their_mean_size": 0.6}}}]}